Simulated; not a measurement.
{"material": "amorphous B₀.₈Hf₀.₂O₁.₆ on monolayer MoTe₂", "family": "amorphous insulators on monolayer channels", "design": {"channel": "MoTe2", "host": "B", "guest": "Hf", "share": 0.2, "nitrogen": 0}, "what": "one periodic stack of amorphous B₀.₈Hf₀.₂O₁.₆ and monolayer MoTe₂, with two interfaces", "formula": "Hf13Mo12B52H8O108Te24", "method": "A stack is periodic, with one perfect trigonal prismatic sheet of 12 formula units between the two faces of a film of the insulator. The film was melted and quenched alone by the learned potential PET-MAD, with every mass set to 25 u, and four hydrogens on each face, which extra anions balance (two H₂O in an oxide). Restraints kept it within 21 Å, the anions apart, and each hydrogen on an anion near its face. That potential, with D3's dispersion, laid the sheet on the film and set the stack's height. Then r²SCAN+rVV10 relaxed its atoms for up to about eight steps at Γ, and r²SCAN at one other k-point lined up the sheet and the film's middle by the potentials at their atoms. The insulator's edges are medians over 6 cells of the glass alone, which PET-MAD quenched and r²SCAN relaxed. They are from PBE0 with 1/ε∞ of exact exchange, in one snapshot of PET-MAD's zero-point and 300 K vibrations. The sheet is cut from the 2H crystal, as r²SCAN+rVV10 relaxes that. Its edges are the free sheet's in HSE06, each moved as spin–orbit coupling moves r²SCAN's. The code is our DFT code, but for the crystal, the spin–orbit shifts and the glass's ε∞, which are VASP's.", "check_against_measurements": {"summary": "This method failed its check, against 20 barriers for holes by photoemission on MoS₂ and WS₂ of one or more layers. A change of insulator was 1.31 eV off (root mean square), where 0.5 was allowed and predicting no change gives 1.28. The values were 1.0 eV off, and the worst, one each of TiO₂ and ZnO, 2.5 eV. Three changes of channel on silica were 0.95 eV off, against 0.57. Six conduction edges by internal photoemission were from 0.4 eV too low to 1.4 eV too high. These figures are from before hydrogen was tethered to the anions in the melt. The channel's gap, which the barrier for electrons subtracts, is unchecked, as are the density, the permittivity and the bonds.", "properties": {}}, "caveats": ["The barriers rest on the dipoles of the film's faces, which the potential and the assumed amount of hydrogen set, and the standard errors leave that out. The potential feels no long-range field, and nothing keeps a film unpolarised. So a stack's barriers are for the film's middle, between faces whose own can differ by 2 eV. An insulator that is grown on a sheet may meet it quite differently, and its screening of the sheet's gap isn't included.", "A stack has a gap if r²SCAN gives it over 0.3 eV at its one k-point. The others are averaged in, and the mean is unsound if they are the majority.", "By our own rule, a cell is partly crystallised if its cations' strongest Bragg peak is over half a perfect crystal's. Glassy ones have 0.15 to 0.4 of it, and some lie between.", "The hybrid's gaps of these glasses can miss those of real films by about 2 eV either way. Silica's is 9.9 eV against a measured 8.9 (Afanas'ev and Stesmans, 2000).", "The quick quench leaves defects in some films, such as molecules of water, or silicon with under four anions."], "this_stack": {"electron_barrier_ev": 2.599, "hole_barrier_ev": 5.064, "r2scan_gap_at_one_k_point_ev": 1.53}, "mean_of_all_stacks": {"electron_barrier_ev": 2.678, "hole_barrier_ev": 4.985, "percent_with_a_gap": 100.0}, "partly_crystallised": false, "strongest_bragg_peak_of_the_cations": 0.167, "closest_pair_across_without_hydrogen": {"atoms": "Te–O", "angstrom": 3.29}, "hydrogens_on_no_anion": 0, "oxygens_with_two_or_more_hydrogens": 0, "quench_ps": 14.4, "structure_from_learned_potential": {"lattice_angstrom": [[12.271, 0.0, 0.0], [-6.135, 10.627, 0.0], [0.0, 0.0, 28.4]], "sites_fractional": [["Mo", 0.1733, 0.6731, 0.0567], ["Te", 0.8404, 0.3387, 0.9939], ["Te", 0.841, 0.3395, 0.1199], ["Mo", 0.34, 0.0066, 0.057], ["Te", 0.0063, 0.6733, 0.9937], ["Te", 0.0066, 0.6723, 0.1203], ["Mo", 0.1737, 0.1732, 0.0573], ["Te", 0.8403, 0.8406, 0.9941], ["Te", 0.8396, 0.8383, 0.1208], ["Mo", 0.3403, 0.5064, 0.0563], ["Te", 0.0055, 0.172, 0.9952], ["Te", 0.0079, 0.1739, 0.1208], ["Mo", 0.5071, 0.8397, 0.0568], ["Te", 0.1729, 0.5057, 0.9934], ["Te", 0.1749, 0.5074, 0.1195], ["Mo", 0.5066, 0.3395, 0.057], ["Te", 0.1724, 0.0062, 0.9939], ["Te", 0.1736, 0.0065, 0.1205], ["Mo", 0.6734, 0.6731, 0.057], ["Te", 0.3395, 0.3386, 0.9935], ["Te", 0.3403, 0.3407, 0.1198], ["Mo", 0.8397, 0.0059, 0.058], ["Te", 0.5075, 0.6732, 0.993], ["Te", 0.5061, 0.6724, 0.1199], ["Mo", 0.6731, 0.1724, 0.0571], ["Te", 0.3403, 0.8398, 0.9937], ["Te", 0.3399, 0.8394, 0.1201], ["Mo", 0.84, 0.5062, 0.057], ["Te", 0.5066, 0.1725, 0.9938], ["Te", 0.5063, 0.173, 0.1204], ["Mo", 0.0065, 0.8397, 0.0574], ["Te", 0.6732, 0.5062, 0.9938], ["Te", 0.6729, 0.5061, 0.1204], ["Mo", 0.0077, 0.3401, 0.0572], ["Te", 0.6746, 0.006, 0.9939], ["Te", 0.6725, 0.0061, 0.1206], ["B", 0.7264, 0.05, 0.6975], ["O", 0.5846, 0.4769, 0.2779], ["O", 0.4878, 0.1724, 0.5124], ["Hf", 0.4014, 0.0221, 0.4711], ["O", 0.4673, 0.8827, 0.6385], ["B", 0.1077, 0.2015, 0.8792], ["O", 0.5111, 0.9488, 0.51], ["B", 0.859, 0.9151, 0.4904], ["B", 0.5166, 0.0061, 0.7289], ["B", 0.5197, 0.6443, 0.6628], ["B", 0.9271, 0.6607, 0.2814], ["O", 0.2726, 0.0387, 0.7227], ["O", 0.5, 0.1737, 0.5969], ["O", 0.8326, 0.2665, 0.7693], ["O", 0.2831, 0.0651, 0.4431], ["B", 0.5796, 0.1276, 0.8062], ["Hf", 0.9509, 0.2261, 0.6424], ["O", 0.3314, 0.2732, 0.4232], ["O", 0.7847, 0.8517, 0.7585], ["O", 0.3443, 0.2504, 0.674], ["O", 0.0695, 0.5395, 0.2265], ["O", 0.167, 0.7654, 0.3302], ["B", 0.6965, 0.5817, 0.2856], ["O", 0.9928, 0.099, 0.8889], ["B", 0.8767, 0.3938, 0.5828], ["B", 0.6724, 0.4172, 0.697], ["O", 0.3321, 0.0047, 0.5513], ["B", 0.7939, 0.1601, 0.7949], ["O", 0.4103, 0.8876, 0.7408], ["B", 0.2624, 0.9255, 0.5881], ["Hf", 0.2937, 0.7233, 0.3127], ["O", 0.4616, 0.4906, 0.7671], ["O", 0.6821, 0.6238, 0.7593], ["O", 0.0708, 0.3388, 0.5937], ["O", 0.7579, 0.2436, 0.2794], ["O", 0.3485, 0.5717, 0.3333], ["O", 0.0698, 0.7456, 0.4819], ["O", 0.3697, 0.6226, 0.4983], ["B", 0.9235, 0.8418, 0.6571], ["O", 0.6906, 0.3326, 0.2202], ["O", 0.6777, 0.1089, 0.8169], ["O", 0.7235, 0.6432, 0.6056], ["B", 0.8416, 0.6609, 0.6035], ["O", 0.8527, 0.9925, 0.5246], ["O", 0.6017, 0.6426, 0.539], ["B", 0.6662, 0.7434, 0.3379], ["O", 0.2082, 0.6941, 0.8058], ["B", 0.3771, 0.3386, 0.383], ["B", 0.4324, 0.5541, 0.8018], ["O", 0.3173, 0.3434, 0.2356], ["B", 0.9217, 0.022, 0.5652], ["O", 0.7905, 0.51, 0.6918], ["O", 0.3825, 0.2829, 0.3425], ["O", 0.3129, 0.9482, 0.6325], ["O", 0.2271, 0.6364, 0.3929], ["Hf", 0.4296, 0.3088, 0.2769], ["O", 0.6781, 0.012, 0.4171], ["B", 0.2154, 0.4592, 0.3273], ["B", 0.1179, 0.2765, 0.712], ["B", 0.6221, 0.6429, 0.5862], ["B", 0.6553, 0.7228, 0.5026], ["O", 0.0156, 0.9899, 0.5685], ["O", 0.6263, 0.9945, 0.7255], ["Hf", 0.0654, 0.6787, 0.5439], ["O", 0.2396, 0.7393, 0.2465], ["O", 0.7181, 0.8675, 0.3428], ["O", 0.7613, 0.2247, 0.4395], ["O", 0.2255, 0.6004, 0.7142], ["O", 0.6458, 0.0419, 0.3184], ["O", 0.7086, 0.6815, 0.3119], ["B", 0.9837, 0.8045, 0.7991], ["O", 0.6581, 0.0801, 0.5749], ["O", 0.1451, 0.8325, 0.5809], ["O", 0.5822, 0.7416, 0.4705], ["O", 0.1647, 0.525, 0.2962], ["O", 0.531, 0.1101, 0.7606], ["O", 0.1367, 0.2269, 0.6693], ["Hf", 0.3047, 0.3108, 0.7988], ["O", 0.5517, 0.2196, 0.2815], ["O", 0.8183, 0.0144, 0.7012], ["B", 0.6594, 0.1106, 0.429], ["O", 0.5245, 0.1589, 0.841], ["B", 0.2464, 0.1453, 0.4274], ["O", 0.3514, 0.139, 0.2446], ["O", 0.8778, 0.3404, 0.6256], ["B", 0.0958, 0.6835, 0.795], ["O", 0.2251, 0.6779, 0.5322], ["B", 0.13, 0.4875, 0.2493], ["B", 0.2583, 0.5931, 0.5202], ["B", 0.1382, 0.5106, 0.3993], ["O", 0.0121, 0.5942, 0.7648], ["Hf", 0.5745, 0.8772, 0.3746], ["O", 0.4869, 0.054, 0.6829], ["O", 0.4625, 0.7111, 0.6787], ["O", 0.1641, 0.4091, 0.2287], ["O", 0.9012, 0.0779, 0.602], ["O", 0.7259, 0.867, 0.8705], ["B", 0.1993, 0.9263, 0.7129], ["B", 0.1281, 0.7696, 0.44], ["O", 0.7818, 0.7881, 0.495], ["B", 0.7843, 0.7344, 0.7581], ["O", 0.4551, 0.6729, 0.7956], ["O", 0.0356, 0.4598, 0.4272], ["O", 0.0557, 0.7455, 0.4009], ["Hf", 0.8822, 0.9832, 0.8397], ["O", 0.9026, 0.7411, 0.7602], ["O", 0.0709, 0.7742, 0.8127], ["Hf", 0.4468, 0.2067, 0.7163], ["B", 0.0811, 0.0236, 0.6103], ["O", 0.5386, 0.0888, 0.4263], ["B", 0.1128, 0.6656, 0.2405], ["B", 0.7518, 0.167, 0.316], ["O", 0.119, 0.813, 0.7067], ["O", 0.1888, 0.2984, 0.7499], ["B", 0.06, 0.7336, 0.3533], ["B", 0.563, 0.9625, 0.2831], ["O", 0.433, 0.7658, 0.4328], ["O", 0.9473, 0.6814, 0.3288], ["O", 0.5785, 0.4185, 0.723], ["O", 0.2183, 0.3612, 0.3032], ["Hf", 0.6734, 0.2247, 0.6204], ["B", 0.3207, 0.7629, 0.4109], ["O", 0.1816, 0.4682, 0.5307], ["O", 0.754, 0.1408, 0.6645], ["O", 0.9773, 0.1656, 0.4359], ["O", 0.0162, 0.2908, 0.7078], ["O", 0.1247, 0.1045, 0.4151], ["O", 0.8056, 0.5969, 0.2652], ["O", 0.628, 0.2987, 0.6779], ["O", 0.4031, 0.2389, 0.7777], ["O", 0.1427, 0.3128, 0.9032], ["B", 0.569, 0.5347, 0.7348], ["O", 0.9708, 0.8931, 0.8214], ["O", 0.0666, 0.585, 0.6615], ["B", 0.6693, 0.2638, 0.2598], ["B", 0.5879, 0.0135, 0.5419], ["B", 0.4439, 0.1277, 0.5556], ["O", 0.1856, 0.1966, 0.8465], ["O", 0.3862, 0.8383, 0.3697], ["B", 0.2322, 0.2033, 0.6536], ["O", 0.5503, 0.6834, 0.3646], ["O", 0.4902, 0.8413, 0.2966], ["O", 0.8441, 0.2102, 0.3473], ["O", 0.1453, 0.4226, 0.3702], ["B", 0.4215, 0.9615, 0.6498], ["B", 0.4393, 0.5673, 0.3603], ["Hf", 0.3403, 0.716, 0.762], ["B", 0.2336, 0.3687, 0.2553], ["B", 0.8086, 0.9039, 0.7142], ["O", 0.8649, 0.1043, 0.8009], ["O", 0.1977, 0.1267, 0.614], ["O", 0.2626, 0.8189, 0.4402], ["B", 0.4035, 0.7568, 0.6496], ["O", 0.5556, 0.5823, 0.6908], ["O", 0.2797, 0.685, 0.6372], ["B", 0.0839, 0.4225, 0.5615], ["O", 0.9927, 0.4659, 0.5579], ["Hf", 0.9676, 0.6306, 0.7036], ["O", 0.9205, 0.7319, 0.6428], ["B", 0.458, 0.7086, 0.4701], ["B", 0.1881, 0.6185, 0.6713], ["O", 0.0233, 0.6984, 0.2489], ["O", 0.8228, 0.8292, 0.681], ["O", 0.3606, 0.4726, 0.8364], ["B", 0.0147, 0.0783, 0.436], ["O", 0.5347, 0.6479, 0.6145], ["Hf", 0.9235, 0.2751, 0.4098], ["O", 0.4268, 0.4685, 0.3844], ["O", 0.0289, 0.955, 0.6508], ["O", 0.9415, 0.9601, 0.4544], ["O", 0.8932, 0.6241, 0.571], ["O", 0.5583, 0.011, 0.2406], ["O", 0.7593, 0.3578, 0.5692], ["H", 0.4839, 0.1462, 0.2645], ["H", 0.7766, 0.3714, 0.2096], ["H", 0.2746, 0.1018, 0.2268], ["H", 0.4941, 0.9483, 0.2205], ["H", 0.913, 0.2943, 0.7537], ["H", 0.6426, 0.8233, 0.8575], ["H", 0.5698, 0.1713, 0.87], ["H", 0.2205, 0.3805, 0.8904]]}, "structure_after_r2scan": {"lattice_angstrom": [[12.271, 0.0, 0.0], [-6.135, 10.627, 0.0], [0.0, 0.0, 28.4]], "sites_fractional": [["Mo", 0.2455, 0.6804, 0.0623], ["Te", 0.9125, 0.3458, 0.9985], ["Te", 0.9111, 0.3458, 0.1251], ["Mo", 0.4105, 0.013, 0.0623], ["Te", 0.0781, 0.6793, 0.9986], ["Te", 0.077, 0.6799, 0.1244], ["Mo", 0.2459, 0.1803, 0.0638], ["Te", 0.9106, 0.8478, 0.9979], ["Te", 0.9112, 0.8463, 0.1255], ["Mo", 0.4118, 0.5139, 0.0635], ["Te", 0.0802, 0.1802, 0.0002], ["Te", 0.0774, 0.1797, 0.1263], ["Mo", 0.5788, 0.8479, 0.0624], ["Te", 0.246, 0.5136, 0.9994], ["Te", 0.2449, 0.5146, 0.1262], ["Mo", 0.579, 0.3481, 0.0629], ["Te", 0.2446, 0.0149, 0.999], ["Te", 0.2418, 0.0094, 0.1252], ["Mo", 0.7451, 0.6811, 0.0617], ["Te", 0.4111, 0.3471, 0.0001], ["Te", 0.4137, 0.3475, 0.1272], ["Mo", 0.9112, 0.0132, 0.0624], ["Te", 0.5767, 0.6799, 0.9992], ["Te", 0.5799, 0.6819, 0.1259], ["Mo", 0.745, 0.1795, 0.062], ["Te", 0.4118, 0.8473, 0.9989], ["Te", 0.4116, 0.8471, 0.1256], ["Mo", 0.9105, 0.5122, 0.0618], ["Te", 0.5779, 0.1808, 0.9993], ["Te", 0.5781, 0.1796, 0.1254], ["Mo", 0.0764, 0.8463, 0.0613], ["Te", 0.7441, 0.5132, 0.9987], ["Te", 0.7464, 0.5163, 0.1254], ["Mo", 0.0793, 0.3474, 0.0627], ["Te", 0.7454, 0.0136, 0.9985], ["Te", 0.7451, 0.014, 0.1258], ["B", 0.7156, 0.0543, 0.697], ["O", 0.563, 0.4886, 0.2484], ["O", 0.4712, 0.1569, 0.5075], ["Hf", 0.3796, 0.9979, 0.47], ["O", 0.4651, 0.889, 0.6415], ["B", 0.0835, 0.2206, 0.8743], ["O", 0.5122, 0.9503, 0.5112], ["B", 0.8688, 0.9115, 0.4854], ["B", 0.5129, 0.0234, 0.7297], ["B", 0.5266, 0.6429, 0.6523], ["B", 0.8962, 0.6715, 0.2821], ["O", 0.2678, 0.054, 0.7217], ["O", 0.4922, 0.1648, 0.5924], ["O", 0.8254, 0.2718, 0.7575], ["O", 0.2674, 0.0511, 0.4432], ["B", 0.576, 0.1452, 0.8059], ["Hf", 0.93, 0.2087, 0.6366], ["O", 0.354, 0.2326, 0.3962], ["O", 0.7809, 0.8663, 0.7604], ["O", 0.3482, 0.2629, 0.6707], ["O", 0.0156, 0.518, 0.2318], ["O", 0.1083, 0.6943, 0.3374], ["B", 0.6552, 0.5792, 0.2745], ["O", 0.9721, 0.1142, 0.8845], ["B", 0.8698, 0.3947, 0.583], ["B", 0.6719, 0.4256, 0.6964], ["O", 0.3234, 0.9909, 0.55], ["B", 0.7898, 0.1768, 0.7893], ["O", 0.4065, 0.9108, 0.746], ["B", 0.255, 0.9171, 0.5882], ["Hf", 0.2524, 0.6922, 0.312], ["O", 0.4523, 0.5056, 0.7577], ["O", 0.6721, 0.64, 0.7547], ["O", 0.033, 0.3034, 0.5812], ["O", 0.7367, 0.2192, 0.2759], ["O", 0.2898, 0.5417, 0.3374], ["O", 0.0389, 0.7316, 0.4832], ["O", 0.3726, 0.6265, 0.5064], ["B", 0.929, 0.8552, 0.6607], ["O", 0.7552, 0.3811, 0.2244], ["O", 0.6838, 0.1452, 0.8165], ["O", 0.7554, 0.7014, 0.5994], ["B", 0.8535, 0.6818, 0.6062], ["O", 0.8437, 0.959, 0.5257], ["O", 0.6308, 0.6623, 0.5297], ["B", 0.6039, 0.7063, 0.3385], ["O", 0.1992, 0.7083, 0.8125], ["B", 0.3711, 0.3226, 0.3644], ["B", 0.4274, 0.57, 0.7933], ["O", 0.2566, 0.3208, 0.2377], ["B", 0.9145, 0.0007, 0.5658], ["O", 0.7916, 0.516, 0.6927], ["O", 0.3932, 0.3095, 0.3189], ["O", 0.3053, 0.9454, 0.6326], ["O", 0.1945, 0.6002, 0.418], ["Hf", 0.4121, 0.3141, 0.2516], ["O", 0.6667, 0.9848, 0.4163], ["B", 0.1547, 0.4279, 0.3313], ["B", 0.1153, 0.2835, 0.7034], ["B", 0.6431, 0.6661, 0.5773], ["B", 0.66, 0.7309, 0.4898], ["O", 0.0184, 0.9844, 0.5697], ["O", 0.6202, 0.0068, 0.7272], ["Hf", 0.0535, 0.6704, 0.5444], ["O", 0.1977, 0.715, 0.2483], ["O", 0.6626, 0.8313, 0.3412], ["O", 0.7249, 0.1871, 0.4454], ["O", 0.239, 0.6395, 0.7164], ["O", 0.6107, 0.0262, 0.3197], ["O", 0.6236, 0.626, 0.3135], ["B", 0.9678, 0.8095, 0.8043], ["O", 0.6719, 0.0976, 0.5698], ["O", 0.1374, 0.8239, 0.5816], ["O", 0.568, 0.7369, 0.4643], ["O", 0.1115, 0.4966, 0.2992], ["O", 0.5345, 0.1341, 0.759], ["O", 0.1379, 0.2328, 0.6621], ["Hf", 0.2909, 0.3245, 0.7949], ["O", 0.5627, 0.2522, 0.2603], ["O", 0.8105, 0.0224, 0.7001], ["B", 0.6348, 0.0725, 0.4296], ["O", 0.5011, 0.1485, 0.8402], ["B", 0.2553, 0.1437, 0.422], ["O", 0.3408, 0.1347, 0.2325], ["O", 0.8702, 0.3376, 0.6247], ["B", 0.0846, 0.6926, 0.8008], ["O", 0.216, 0.6772, 0.5309], ["B", 0.0695, 0.4566, 0.2533], ["B", 0.2556, 0.5944, 0.5242], ["B", 0.0942, 0.4832, 0.4115], ["O", 0.0074, 0.6038, 0.7688], ["Hf", 0.5338, 0.8594, 0.3758], ["O", 0.4797, 0.0621, 0.6827], ["O", 0.4728, 0.7119, 0.6673], ["O", 0.0908, 0.3684, 0.234], ["O", 0.8842, 0.051, 0.602], ["O", 0.7076, 0.8818, 0.8694], ["B", 0.1948, 0.9393, 0.7169], ["B", 0.0983, 0.7635, 0.4413], ["O", 0.7787, 0.7955, 0.4709], ["B", 0.7774, 0.7464, 0.7586], ["O", 0.4577, 0.6926, 0.7899], ["O", 0.9888, 0.4265, 0.4385], ["O", 0.0296, 0.7534, 0.4021], ["Hf", 0.8624, 0.9916, 0.8379], ["O", 0.8922, 0.7478, 0.7638], ["O", 0.0518, 0.7763, 0.8196], ["Hf", 0.4442, 0.2217, 0.7175], ["B", 0.0861, 0.0262, 0.6106], ["O", 0.5085, 0.0361, 0.4211], ["B", 0.0697, 0.648, 0.2428], ["B", 0.7198, 0.1499, 0.3157], ["O", 0.1161, 0.8237, 0.7147], ["O", 0.1849, 0.311, 0.742], ["B", 0.0207, 0.717, 0.356], ["B", 0.5211, 0.9499, 0.2853], ["O", 0.4068, 0.7641, 0.4407], ["O", 0.9177, 0.6969, 0.3296], ["O", 0.5794, 0.4278, 0.7237], ["O", 0.1546, 0.3273, 0.3082], ["Hf", 0.664, 0.2283, 0.6188], ["B", 0.2834, 0.7327, 0.4182], ["O", 0.1815, 0.4701, 0.5362], ["O", 0.7374, 0.135, 0.6606], ["O", 0.9603, 0.1519, 0.4363], ["O", 0.0107, 0.2932, 0.6979], ["O", 0.1494, 0.1546, 0.4237], ["O", 0.7795, 0.6249, 0.2634], ["O", 0.6236, 0.3093, 0.6747], ["O", 0.3942, 0.254, 0.7775], ["O", 0.1106, 0.3308, 0.8967], ["B", 0.565, 0.5448, 0.7292], ["O", 0.9528, 0.8978, 0.8256], ["O", 0.07, 0.6, 0.6646], ["B", 0.688, 0.2838, 0.2533], ["B", 0.5957, 0.0233, 0.5397], ["B", 0.4335, 0.1159, 0.5516], ["O", 0.1647, 0.2182, 0.8415], ["O", 0.3354, 0.7877, 0.3725], ["B", 0.2363, 0.2106, 0.6496], ["O", 0.4913, 0.656, 0.3678], ["O", 0.448, 0.8288, 0.299], ["O", 0.8047, 0.1955, 0.3502], ["O", 0.0882, 0.4005, 0.3752], ["B", 0.4153, 0.9654, 0.651], ["B", 0.385, 0.5376, 0.3616], ["Hf", 0.3353, 0.7417, 0.7691], ["B", 0.1683, 0.3348, 0.2599], ["B", 0.8067, 0.9165, 0.7159], ["O", 0.8532, 0.1139, 0.7961], ["O", 0.2041, 0.1274, 0.6121], ["O", 0.2312, 0.8071, 0.4415], ["B", 0.4059, 0.76, 0.6467], ["O", 0.5624, 0.5815, 0.6813], ["O", 0.2798, 0.6875, 0.6358], ["B", 0.0692, 0.4111, 0.5588], ["O", 0.9865, 0.4646, 0.5581], ["Hf", 0.9667, 0.6399, 0.7071], ["O", 0.9263, 0.7444, 0.6473], ["B", 0.4465, 0.7073, 0.4732], ["B", 0.1935, 0.6386, 0.6725], ["O", 0.9928, 0.6955, 0.2514], ["O", 0.8299, 0.8435, 0.6851], ["O", 0.3531, 0.4911, 0.828], ["B", 0.0297, 0.0935, 0.4409], ["O", 0.5417, 0.6422, 0.6039], ["Hf", 0.8882, 0.2487, 0.4129], ["O", 0.3769, 0.4333, 0.3796], ["O", 0.0346, 0.9671, 0.6529], ["O", 0.9785, 0.9768, 0.4609], ["O", 0.8917, 0.6197, 0.579], ["O", 0.5117, 0.0038, 0.2451], ["O", 0.7536, 0.3651, 0.5694], ["H", 0.5077, 0.1608, 0.2604], ["H", 0.8451, 0.4131, 0.2222], ["H", 0.2566, 0.0765, 0.2222], ["H", 0.4436, 0.95, 0.2241], ["H", 0.9039, 0.2926, 0.7415], ["H", 0.621, 0.8222, 0.8632], ["H", 0.537, 0.1552, 0.871], ["H", 0.1905, 0.4004, 0.8868]]}, "definitions": "The barrier for holes is the channel's valence edge less the insulator's, and that for electrons is the insulator's conduction edge less the channel's. By our own rule, the glass's valence edge passes over one filled level for every 20 anions, which in oxides usually puts it 0.2 to 0.7 eV under the highest, and with nitrogen can put it further. Its conduction edge passes over up to as many empty levels that are spread over fewer than ten atoms.", "run_times": ["r²SCAN and HSE06 on the channel in our DFT code, 2 runs (3 to 12 atoms): 17 to 235 s each on 16 vCPUs (AMD EPYC, Intel Xeon).", "melt, quench and vibrations of the glass with PET-MAD, 6 runs (117 atoms): 2,475 to 3,810 s each on 4 vCPUs (AMD EPYC).", "r²SCAN relaxation of the glass in our DFT code, 6 runs (117 atoms): 193 to 796 s each on 16 vCPUs (AMD EPYC).", "levels of the glass in our DFT code, once with HSE06 and twice with dielectric-dependent PBE0, 6 runs (117 atoms): 282 to 565 s each on 16 vCPUs (AMD EPYC, Intel Xeon).", "melt and quench of the film with PET-MAD, 16 runs (181 atoms): 1,785 to 5,230 s each on 4 vCPUs (AMD EPYC, Intel Xeon).", "relaxation of the sheet on the film with PET-MAD and D3, 16 runs (217 atoms): 656 to 1,534 s each on 4 vCPUs (AMD EPYC).", "r²SCAN+rVV10 relaxation of the stack in our DFT code, 16 runs (217 atoms): 129 to 228 s each on 16 vCPUs (AMD EPYC, Intel Xeon)."]}